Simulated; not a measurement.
{"formula": "TaCo3B2", "space_group": "Imma", "property": "magnetic moments under pressure", "method": {"name": "r²SCAN, from cells of slightly less and more volume with the shape and atoms relaxed, at 0 K", "program": "dft", "known_error": "In our tests of r²SCAN on three strongly magnetic metals, the net moment's fall with pressure was within 12% of the measured one in two of them, but three times too small in YFe₂, and in 29 crystals whose d ln m/d ln V was 1 or more, another meta-GGA found no magnetic order in half, and typically differed by a factor of two in the rest."}, "notes": ["The values leave out spin–orbit coupling.", "The remaining notes are on the crystal's structure and ground state.", "r²SCAN puts the magnetic metals Cr, Fe and Co too low in energy beside many of their compounds, so one that has been made can seem unstable, most of all where that element is among its competing phases.", "r²SCAN can give a metal moments that are too large, or that the real one lacks, and can choose the wrong order."], "values": {"log_moment_slope_with_log_volume": 4.99, "hydrostatic_bulk_modulus_GPa": 287}, "structure": {"cell": {"a": 5.959, "b": 8.168, "c": 4.747}, "sites": [["Ta", "4e", 0, 0.25, 0.7365], ["Co", "4c", 0.25, 0.25, 0.25], ["Co", "8f", 0.2087, 0, 0], ["B", "8h", 0, 0.0632, 0.3193]], "relaxed_in": "r²SCAN", "starting_structure": "a calculated one, made by putting other elements into a structure from the Materials Project or the Crystallography Open Database and relaxing it with the learned potential PET-OMat"}, "ground_state": {"method": "r²SCAN", "program": "dft", "energy_above_hull_meV_per_atom": 39, "magnetic_order": "antiferromagnetic"}, "notes_on_the_results": {"notes": ["With 2% less and more volume (steps of 0.02 in ln V), and the shape and atoms relaxed, in the same magnetic order, the pressure changes by +6.01 and −5.47 GPa, which is a bulk modulus of 287 GPa. Each 1% of volume changes a by 0.35%, b by 0.33% and c by 0.32%.", "The integral of the spin density's size, which is 0.19 μB per atom, changes by −9.78% when squeezed and by +10.16% when stretched, so d ln m/d ln V is 4.99."]}, "run_times": {"this_property": ["r²SCAN relaxation in a fixed cell, 8 runs (24 atoms, 378 k-points, spin-polarised): from 74 s (3 steps) to 2.0 min (4 steps) on 16 vCPUs (AMD EPYC), summing to 13 min."]}}